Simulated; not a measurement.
{"formula": "MgTiI4", "space_group": "P2/m", "property": "one free layer's structure and bands, and the energy to peel it off the crystal", "method": {"name": "r²SCAN+U+rVV10 (U = 1.4 eV on Ti), with HSE06 for the gap that is marked so", "program": "dft", "known_error": "Layers with moments or a Hubbard U are all but untested against measurement, and in our tests of r²SCAN+rVV10 on others its exfoliation energies lay within the wide scatter of measurements for three crystals and 35% under the one measurement for a fourth, the gaps of 11 monolayers were on average a fifth narrower than tunnelling spectra give on a substrate (which itself narrows them), and the ionisation energies of three dichalcogenides were within 0.15 eV of the usual values on a substrate, so that with the narrow gaps their affinities came out 0.4 to 0.6 eV too large, while wide-gap BN's ionisation energy was 1.5 eV too small. Those tests were all without HSE06."}, "notes": ["The gap is called direct or indirect in the zone of the layer's magnetic cell.", "The layer's gap and levels depend on the Hubbard U, and on the program: in our tests on three such layers, two programs' gaps differed by 0.03 to 0.5 eV.", "The layer's other figures leave out spin–orbit coupling.", "The free layer keeps the order of spins that it has within the crystal, and no other was tried.", "The shortest contact between the crystal's layers is I–I.", "The layer was relaxed with about 14 Å of vacuum between its images, keeping its symmetry, and wasn't tested for distortions or unstable vibrations. Its cell is converged to about 0.3% by its stress, with any steps made between relaxations in fixed cells.", "The space group and the ground state are the bulk crystal's, as are the sizes of the errors in the later notes, though their warnings about the method hold for the layer too.", "The remaining notes are on the crystal's structure and ground state.", "In our tests on five chlorides and bromides, the gap in r²SCAN with a U was up to 1.5 eV too narrow.", "r²SCAN+U+rVV10 can choose the wrong magnetic order, or give one to a crystal that really has none."], "caution": "Some of these results are doubtful; see the notes after them.", "values": {"exfoliation_energy_meV_per_Å2": 12.1, "exfoliation_energy_meV_per_atom": 61, "layer_band_gap_eV": 2.14, "layer_gap_is_direct": null, "layer_least_direct_gap_eV": 2.21, "layer_least_direct_gap_at": "Γ", "layer_band_gap_hse06_eV": 2.6, "layer_band_gap_with_spin_orbit_eV": 2.12, "layer_ionisation_energy_eV": 5.37, "layer_electron_affinity_eV": 3.23, "layer_magnetic_order": "antiferromagnetic", "layer_thickness_between_outermost_nuclei_Å": 3.32, "layer_strain_when_freed_percent": 0.0, "layer_spacing_in_the_crystal_Å": 6.85, "shortest_contact_between_layers_Å": 4.26}, "structure": {"free_layer": {"layer_group_in_its_standard_setting": "p2/m11", "cell": {"a": 7.263, "b": 8.339, "gamma": 90.0}, "columns": ["element", "x", "y", "height_Å", "moment_within_its_sphere_μB"], "atoms": [["Mg", 0.5, 0.25, 0.0, 0.0], ["Mg", 0.5, 0.75, 0.0, 0.0], ["Ti", 0.0, 0.0, 0.0, -1.69], ["Ti", 0.0, 0.5, 0.0, 1.69], ["I", 0.1696, 0.25, -1.658, 0.0], ["I", 0.1696, 0.75, -1.658, 0.0], ["I", 0.6657, 0.0, -1.655, 0.01], ["I", 0.6657, 0.5, -1.655, -0.01], ["I", 0.3343, 0.0, 1.655, 0.01], ["I", 0.3343, 0.5, 1.655, -0.01], ["I", 0.8304, 0.25, 1.658, 0.0], ["I", 0.8304, 0.75, 1.658, 0.0]], "relaxed_in": "r²SCAN+U+rVV10 (U = 1.4 eV on Ti)"}, "bulk_crystal": {"cell": {"a": 7.263, "b": 4.169, "c": 7.269, "beta": 109.46}, "sites": [["Mg", "1a", 0, 0, 0], ["Ti", "1e", 0.5, 0.5, 0], ["I", "2m", 0.2497, 0, 0.758], ["I", "2n", 0.2463, 0.5, 0.2415]], "relaxed_in": "r²SCAN+U+rVV10 (U = 1.4 eV on Ti)", "starting_structure": "a calculated one from the Open Quantum Materials Database"}}, "ground_state": {"method": "r²SCAN+U+rVV10", "program": "dft", "energy_above_hull_meV_per_atom": 0, "magnetic_order": "antiferromagnetic"}, "notes_on_the_results": {"notes": ["The layer's gap comes out indirect, with its valence top at S and its conduction bottom at Γ, but by under 0.1 eV, too little for the method to settle.", "In HSE06, by the DFT code, at the same positions and without spin–orbit coupling, the layer's gap is 2.60 eV. The crystal's gap in HSE06 is 2.51 eV.", "In the DFT code's r²SCAN+U+rVV10, the layer's gap is 2.12 eV with spin–orbit coupling and 2.14 eV without. The run with the coupling was started with the spins along the layer's normal.", "The cell given is the layer's magnetic one, with 2 times the area of its chemical cell.", "Its electrons with a Hubbard U keep the orbitals that they fill in the crystal."]}, "run_times": {"this_property": ["r²SCAN+U+rVV10 single point, 7 runs (12 atoms, 48 k-points, spin-polarised): 13 to 26 s each on 16 vCPUs (Intel Xeon), summing to 2.4 min.", "r²SCAN+U+rVV10 single point, 2 runs (12 atoms, 12 k-points, spin-polarised, cell with vacuum): 73 to 87 s each on 4 vCPUs (Intel Xeon).", "r²SCAN+U+rVV10 relaxation in a fixed cell, 3 runs (12 atoms, 12 k-points, spin-polarised, cell with vacuum): from 27 s (2 steps) to 35 s (4 steps) on 16 vCPUs (Intel Xeon), summing to 89 s.", "r²SCAN+U+rVV10 single point with band energies, 7 runs (12 atoms, spin-polarised, cell with vacuum): from 33 s (8 k-points, bands at 11 k-points) to 2.3 min (12 k-points, bands at 58 k-points) on 16 vCPUs (Intel Xeon), summing to 9.2 min.", "HSE06 single point with band energies, 2 runs (12 atoms, 9 k-points, bands at 5 k-points, spin-polarised, cell with vacuum): 70 to 76 s each on 32 vCPUs (Intel Xeon).", "HSE06 single point with band energies, 2 runs (12 atoms, 24 k-points, bands at 4 k-points, spin-polarised): 74 to 90 s each on 16 vCPUs (Intel Xeon).", "PBEsol+U single point, 4 runs (12 atoms, spin-polarised): from 13 s (6 k-points) to 69 s (4 k-points, cell with vacuum) on 4 vCPUs (Intel Xeon), summing to 2.0 min.", "PBEsol+U search for the lowest filling of the orbitals, 2 runs (12 atoms, spin-polarised, light settings): 61 s (6 k-points) and 88 s (4 k-points, cell with vacuum) on 4 vCPUs (Intel Xeon).", "r²SCAN+U+rVV10+SOC single point with band energies (12 atoms, 8 k-points, bands at 11 k-points, cell with vacuum): 1.9 min on 16 vCPUs (Intel Xeon).", "Together these used 6.5 vCPU-hours."]}}